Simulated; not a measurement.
{"series": "Selective deposition: Co(CO)₃(NO) [tricarbonyl(nitrosyl)cobalt], with no inhibitor, on two surfaces. The first is each member in turn, and the second is amorphous SiO₂ with 4.1 OH per nm²", "what_changes": "the first surface", "about": "These values are gathered from the members' own records, and the series may have further members that aren't given here. A pair of members is compared in the methods that have both. The methods disagree on it if two put it in opposite orders, each by more than any stated margin, and it's otherwise too close to tell if one is within that margin. Signs are counted likewise. A percentage is null where the mean size is within the margin. Agreement between methods doesn't show that they're right.", "quantities": [{"quantity": "log₁₀ of the precursor's uptake on the first surface over that on the second, at 250 °C", "methods_and_checks": ["Plane-wave PAW DFT, on periodic slabs. Learned potentials quenched any glass and proposed the poses and paths, and r²SCAN+rVV10 refined the lowest, so it gives the structures, bond lengths and charges. The other functionals' energies are single points on those structures, with hybrids only where the slab has a gap. A lower pose or path may exist, and only a few sorts of first reaction were searched. Rates are by transition-state theory, with the precursor at 10 Pa, and some vibrations only estimated. They can't exceed the collisions, so methods that reach that limit agree whatever their barriers. The precursor's uptake is how often an empty site gains it for at least a second. Where the bound molecule stays that long, every collision is assumed to count, less any that a calculated saddle before that state turns back. Otherwise it's the collisions times the chance of its likeliest reaction that leaves its central atom there. It has a range where a product can fall back or carry that atom off, or where the whole molecule, if it ignored its neighbours, would fill most sites but leaves within a second, as the further step that uses that state up takes a second or no time. Where r²SCAN+rVV10 has a by-product leave within that second, its calculated exit is the further step, and gives no range. A method that gives a member such a range has no value for it, so the tallies leave it out, and can overstate the agreement. An H that splits off on a metal is assumed not to return. rev-vdW-DF2 and optB88-vdW are close kin, so their agreement shows little. A star marks what is bound to the surface, and ·H a molecule or ligand that has taken up a hydrogen. This method's transition states missed our check against measurements: r²SCAN+rVV10 put 18 of 19, mostly of small molecules on silicon and metals, lower against the gas than experiments do, and was off by 0.38 eV on average (76% of their mean size, or 3.7 decades in a rate at 250 °C), and rev-vdW-DF2 by 0.30 eV (59%). A second check judged r²SCAN+rVV10's mean errors by pass marks that we fixed beforehand. Its measurements are mostly of small molecules, and its desorptions mostly of weakly bound ones, near 200 K. The 55 free-energy barriers to desorption from metals were 22% off, mostly too high, which passes, but is no better than guessing one value for all (rev-vdW-DF2 was 30% off, mostly too low, and misses). Without Au and Ag r²SCAN+rVV10's error is 32%, which would miss. The 31 on bare oxides and graphite were 18% off, which passes (rev-vdW-DF2 was 29% off, and misses). The 20 prefactors of desorption were 1.5 decades off, mostly too high, which only just passes, but is no better than guessing one value for all. The 16 free-energy barriers to a first reaction on metals were 26% off, mostly too low, which misses (rev-vdW-DF2 was 26% off, mostly too low, and misses). The 14 free-energy barriers to a layer's decomposition on metals were 51% off, mostly too high, which misses, and is no better than guessing one value for all (rev-vdW-DF2 was 50% off, and misses). The worst was four times too high, in a perfect layer that left its fragments no free site, and 3 more layers gave no value. The 10 chances that a precursor reacts at a collision were 4.2 decades off, too high in 8, which misses, and is no better than guessing one value for all (rev-vdW-DF2 was 4.0 decades off, too high in 8, and misses). About half of those references are our estimates from the dose that saturates a face, whereas the calculation is for its best site. The 12 chances that H₂ or CH₄ reacts at a collision with a metal were 1.6 decades off, too high in 12, which passes (rev-vdW-DF2 was 1.0 decades off, too high in 10, and passes). The 43 full layers' densities were 27% off, which misses. On metals the outcome was right for 42 of 43 molecules that react on heating, and 18 of 27 that leave whole, which misses. Another 5 of its slowest cases hadn't ended. No rate was checked for a precursor of Mo, Ru or Hf, on a native oxide, or for any precursor on a layer. Such calculations failed our test of whether they predict a measured selectivity. A kinetic rule, which we fixed beforehand, turned their energies into a call of growth on one surface, on the other, or with no selectivity. It was right for 22 of 50 published cases (44%), where always saying “no selectivity” is right for 25. Of the 25 selective cases it got 6 and had 3 backwards, and it called 9 of the other 25 selective. Where all the functionals agreed it was right for 19 of 38. On 24 further cases it got 11, as does that same guess. This tests the slabs, the energies and that rule together, and says nothing of any one energy's accuracy. The simpler comparisons of rates that are given here weren't tested themselves, and neither they nor the methods' agreement should be read as a forecast of whether or where a film grows. Each surface is one small, ideal patch, which is taken to stay as it is. A rate is that of the most reactive site that was found, however scarce, so a face with few such sites can seem as reactive as one with many. Steps, grain boundaries, dirt, later reactions, the precursor's decomposition in the gas and the growth of nuclei are left out, so a ratio of first steps' rates isn't a film's selectivity."], "members": [{"member": "bare Co(0001)", "note": "By r²SCAN+rVV10, on Co(0001) the precursor binds by 2.7 eV and stays, and is assumed to be taken up at every collision, which is an upper limit, as any barrier on its way in is left out. On SiO₂ the precursor is taken up by reacting (Co(CO)₃(NO) → Co(CO)₂(NO)* + CO), at about 10^-8 s⁻¹. Its calculated uptake is at least tenfold faster on Co(0001) by all 3 methods.", "r²SCAN+rVV10": 12.6, "rev-vdW-DF2": 12.9, "optB88-vdW": 9.5}, {"member": "bare Cu(111)", "note": "By r²SCAN+rVV10, on Cu(111) the precursor is taken up by reacting (Co(CO)₃(NO) → O* + C₃CoNO₃*), at about 10^3 s⁻¹, or at about 10^4 s⁻¹ if the product of another path (Co(CO)₃(NO) → Co(CO)₂(NO)* + CO*), which can fall back, is used up at once. On SiO₂ the precursor is taken up by reacting (Co(CO)₃(NO) → Co(CO)₂(NO)* + CO), at about 10^-8 s⁻¹. Its calculated uptake is at least tenfold faster on Cu(111) by all 3 methods. Its reaction on Cu(111) has these doubts. Its reaction energy is that of a lower form of the product, to which no way was calculated."}, {"member": "bare Ru(0001)", "note": "By r²SCAN+rVV10, on Ru(0001) the precursor binds by 4.2 eV and stays, and is assumed to be taken up at every collision, which is an upper limit, as any barrier on its way in is left out. On SiO₂ the precursor is taken up by reacting (Co(CO)₃(NO) → Co(CO)₂(NO)* + CO), at about 10^-8 s⁻¹. Its calculated uptake is at least tenfold faster on Ru(0001) by all 3 methods.", "r²SCAN+rVV10": 12.6, "rev-vdW-DF2": 12.9, "optB88-vdW": 9.5}, {"member": "bare TiN(100)", "note": "By r²SCAN+rVV10, on TiN(100) the precursor binds by 2.7 eV and stays, and is assumed to be taken up at every collision, which is an upper limit, as any barrier on its way in is left out. On TiN(100) its bound state already has a bond far longer than in the gas, and so is partly reacted. On SiO₂ the precursor is taken up by reacting (Co(CO)₃(NO) → Co(CO)₂(NO)* + CO), at about 10^-8 s⁻¹. Its calculated uptake is at least tenfold faster on TiN(100) by all 3 methods. Its binding on TiN(100) has these doubts. The bound molecule has a bond far longer than in the gas (Co–N, by 23%), so it's only loosely called whole. The program warned of the electronic state or energy of the bound molecule (density in vacuum).", "r²SCAN+rVV10": 12.6, "rev-vdW-DF2": 12.9, "optB88-vdW": 9.5}], "agreement": {"margin": 1.0, "all methods": {"on_each_member's_sign": {"agree": 3, "disagree": 0}, "on_each_pair's_order": {"agree": 0, "disagree": 0, "too_close_to_tell": 3}}, "rev-vdW-DF2 against r²SCAN+rVV10": {"on_each_member's_sign": {"agree": 3, "disagree": 0}, "on_each_pair's_order": {"agree": 0, "disagree": 0, "too_close_to_tell": 3}, "mean_difference": 0.3, "mean_absolute_difference_as_percent_of_the_mean_size": 2.4, "mean_absolute_difference_in_changes_between_members_as_percent_of_their_mean_size": null}, "optB88-vdW against r²SCAN+rVV10": {"on_each_member's_sign": {"agree": 3, "disagree": 0}, "on_each_pair's_order": {"agree": 0, "disagree": 0, "too_close_to_tell": 3}, "mean_difference": -3.1, "mean_absolute_difference_as_percent_of_the_mean_size": 24.6, "mean_absolute_difference_in_changes_between_members_as_percent_of_their_mean_size": null}}}, {"quantity": "the precursor's binding energy on the first clean surface less that on the second, in eV, which is negative where the first binds it more strongly", "methods_and_checks": ["Plane-wave PAW DFT, on periodic slabs. Learned potentials quenched any glass and proposed the poses and paths, and r²SCAN+rVV10 refined the lowest, so it gives the structures, bond lengths and charges. The other functionals' energies are single points on those structures, with hybrids only where the slab has a gap. A lower pose or path may exist, and only a few sorts of first reaction were searched. This method's transition states missed our check against measurements: r²SCAN+rVV10 put 18 of 19, mostly of small molecules on silicon and metals, lower against the gas than experiments do, and was off by 0.38 eV on average (76% of their mean size, or 3.7 decades in a rate at 250 °C), and rev-vdW-DF2 by 0.30 eV (59%). A second check judged r²SCAN+rVV10's mean errors by pass marks that we fixed beforehand. Its measurements are mostly of small molecules, and its desorptions mostly of weakly bound ones, near 200 K. The 55 free-energy barriers to desorption from metals were 22% off, mostly too high, which passes, but is no better than guessing one value for all (rev-vdW-DF2 was 30% off, mostly too low, and misses). Without Au and Ag r²SCAN+rVV10's error is 32%, which would miss. The 31 on bare oxides and graphite were 18% off, which passes (rev-vdW-DF2 was 29% off, and misses). The 20 prefactors of desorption were 1.5 decades off, mostly too high, which only just passes, but is no better than guessing one value for all. The 16 free-energy barriers to a first reaction on metals were 26% off, mostly too low, which misses (rev-vdW-DF2 was 26% off, mostly too low, and misses). The 14 free-energy barriers to a layer's decomposition on metals were 51% off, mostly too high, which misses, and is no better than guessing one value for all (rev-vdW-DF2 was 50% off, and misses). The worst was four times too high, in a perfect layer that left its fragments no free site, and 3 more layers gave no value. The 10 chances that a precursor reacts at a collision were 4.2 decades off, too high in 8, which misses, and is no better than guessing one value for all (rev-vdW-DF2 was 4.0 decades off, too high in 8, and misses). About half of those references are our estimates from the dose that saturates a face, whereas the calculation is for its best site. The 12 chances that H₂ or CH₄ reacts at a collision with a metal were 1.6 decades off, too high in 12, which passes (rev-vdW-DF2 was 1.0 decades off, too high in 10, and passes). The 43 full layers' densities were 27% off, which misses. On metals the outcome was right for 42 of 43 molecules that react on heating, and 18 of 27 that leave whole, which misses. Another 5 of its slowest cases hadn't ended. No rate was checked for a precursor of Mo, Ru or Hf, on a native oxide, or for any precursor on a layer. These are calculated steps on ideal slabs, and no forecast of whether or where a film grows, even where the methods agree. A rule that we built on such steps called 22 of 50 published cases of selective deposition rightly (44%), where always saying “no selectivity” gets 25."], "members": [{"member": "bare Co(0001)", "r²SCAN+rVV10": -1.97, "rev-vdW-DF2": -1.99, "optB88-vdW": -1.65}, {"member": "bare Cu(111)", "r²SCAN+rVV10": -0.4, "rev-vdW-DF2": 0.1, "optB88-vdW": 0.34}, {"member": "bare Ru(0001)", "r²SCAN+rVV10": -3.46, "rev-vdW-DF2": -2.96, "optB88-vdW": -2.48}, {"member": "bare TiN(100)", "note": "Its binding on TiN(100) has these doubts. The bound molecule has a bond far longer than in the gas (Co–N, by 23%), so it's only loosely called whole. The program warned of the electronic state or energy of the bound molecule (density in vacuum).", "r²SCAN+rVV10": -1.96, "rev-vdW-DF2": -1.34, "optB88-vdW": -1.36}], "agreement": {"margin": 0.05, "all methods": {"on_each_member's_sign": {"agree": 3, "disagree": 1}, "on_each_pair's_order": {"agree": 5, "disagree": 0, "too_close_to_tell": 1}}, "rev-vdW-DF2 against r²SCAN+rVV10": {"on_each_member's_sign": {"agree": 3, "disagree": 1}, "on_each_pair's_order": {"agree": 5, "disagree": 0, "too_close_to_tell": 1}, "mean_difference": 0.4, "mean_absolute_difference_as_percent_of_the_mean_size": 21.1, "mean_absolute_difference_in_changes_between_members_as_percent_of_their_mean_size": 20.9}, "optB88-vdW against r²SCAN+rVV10": {"on_each_member's_sign": {"agree": 3, "disagree": 1}, "on_each_pair's_order": {"agree": 5, "disagree": 0, "too_close_to_tell": 1}, "mean_difference": 0.66, "mean_absolute_difference_as_percent_of_the_mean_size": 33.9, "mean_absolute_difference_in_changes_between_members_as_percent_of_their_mean_size": 23.1}}}]}